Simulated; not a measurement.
{"formula": "Y10NiAl3", "space_group": "P6_3/mmc", "property": "surface energy and work function", "of": {"face": "(0 0 0 1)", "terminations": ["Y, with 3 Y at 0.61 Å beneath it as cut", "3 Y, with Y3NiAl3 at 1.76 Å beneath it as cut"]}, "method": {"name": "r²SCAN on a slab", "program": "dft", "known_error": "In our r²SCAN tests on four faces of Fe and Ni, work functions were 0.25 to 1.0 eV too low, and Fe's mean surface energy matched measurement; other magnets' are untested."}, "notes": ["The slab was started in the crystal's magnetic order, and no other was tried at the face.", "The surface stress is rough: in our test on one face of a metal, it went from 0.8 to 1.9 N/m with the mesh and the thickness.", "The cut breaks 25.8 Y–Y (3.54 to 3.69 Å) and 11.1 Y–Al (3.07 to 3.34 Å) bonds per nm², for the two new faces together.", "The slab's two sides differ, so its energy and stress are their means, and any pair of numbers is in the order of the terminations.", "The slab is bare and stoichiometric. A learned potential (PET-OMat) chose its cut and starting positions, from which r²SCAN relaxed it, with its middle held. A reconstruction may have been missed, and no other thickness was tried."], "caution": "The crystal's structure or ground state is in some doubt; see the notes after the results.", "structure": {"cell": {"a": 9.696, "c": 9.453}, "sites": [["Y", "2a", 0, 0, 0], ["Y", "6h", 0.5438, 0.0876, 0.25], ["Y", "12k", 0.2076, 0.4152, 0.0641], ["Ni", "2c", "1/3", "2/3", 0.25], ["Al", "6h", 0.883, 0.766, 0.25]], "relaxed_in": "r²SCAN", "starting_structure": "a calculated one from the Materials Cloud three-dimensional crystals database, as copied in the data set Massive Atomic Diversity", "slab": {"atoms": 56, "thickness_A": 18.9, "surface_cell": {"a": 9.7, "b": 9.7, "gamma": 120.0}}}, "values": {"mean_surface_energy_J_per_m2": 1.2, "work_function_eV": [2.96, 2.87], "mean_tensile_surface_stress_averaged_over_directions_N_per_m": 1.3, "outer_atoms_move_out_from_slab_middle_A": [{"Y": 0.05}, {"Y": -0.15}]}, "ground_state": {"method": "r²SCAN", "program": "dft", "energy_above_hull_meV_per_atom": 4, "magnetic_order": "ferromagnetic", "kind_of_order_is_decided_in_this_method": false}, "notes_on_the_results": {"notes": ["The remaining notes are on the crystal's structure and ground state.", "The magnetic order is undecided, since the lowest states are too close to rank with confidence. DFT often gives a metal weak moments that the real one lacks, so this one's may not be real."]}, "run_times": {"this_property": ["The learned potential PET-OMat, first guess at the structure, which DFT may not use (28 atoms): 8 s on 4 vCPUs (AMD EPYC).", "The learned potential PET-OMat, screening and relaxations of candidate slabs, 4 runs: from 24 s (at most 96 atoms, 1 face) to 2.1 min (at most 143 atoms, 6 faces) on 16 vCPUs, summing to 5.4 min.", "r²SCAN relaxation in a fixed cell, 5 runs (56 atoms, 16 k-points, spin-polarised, cell with vacuum): from 3.5 min (6 steps) to 19 min (7 steps) on 16 vCPUs (AMD EPYC), summing to 45 min.", "r²SCAN single point, 8 runs (spin-polarised): from 87 s (28 atoms, 252 k-points) to 13 min (56 atoms, 36 k-points, cell with vacuum) on 16 vCPUs (AMD EPYC), summing to 55 min.", "Together these used 28 vCPU-hours.", "These runs were for 5 cuts of its faces together."]}}